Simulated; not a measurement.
{"formula": "C18H20MnN4O6S2", "space_group": "P-1", "property": "Bader charges", "method": {"name": "r²SCAN+rVV10, with Bader's analysis of the density", "program": "our DFT code", "known_error": "In our tests on over 100 crystals, our DFT code's and VASP's mean charges of an element differed by 0.01 e in the median, and by about 0.3 e at most, in perchlorates, where our DFT code's match a calculation with all the electrons."}, "notes": ["Sites are numbered by element in the order of the structure's list, and are given only where an element's atoms differ by 0.05 e or more.", "A Bader charge is not an oxidation state: in a salt it's usually smaller, and in an alloy it also counts how the atoms share the space.", "Our own script averages the atoms' charges, and gives any maximum of the density on a bond between two like atoms of a non-metal or metalloid to those atoms.", "The remaining notes are on the crystal's structure and ground state.", "Without a U, the gap in r²SCAN+rVV10 of a compound with moments on an open d shell can be several times too narrow.", "r²SCAN+rVV10 can choose the wrong magnetic order, or give one to a crystal that really has none."], "caution": "The crystal's structure or ground state is in some doubt; see the notes after the results.", "values": {"mean_charges_e": {"N": -1.41, "H": 0.21, "Mn": 1.61, "C": 0.39, "O": -1.27, "S": 0.19}, "charges_of_unlike_sites_e": {"N1": -1.34, "N2": -1.48, "H1": 0.04, "H2": 0.14, "H3": 0.12, "H4": 0.17, "H5": 0.02, "H6": 0.14, "H7": 0.06, "H8": 0.15, "H9": 0.64, "H10": 0.63, "C1": 0.06, "C2": 0.02, "C3": -0.01, "C4": 0.28, "C5": 0.47, "C6": 0.44, "C7": 1.77, "C8": 0.0, "C9": 0.49}, "mean_basin_volumes_Å3": {"N": 14.8, "H": 5.1, "Mn": 9.7, "C": 9.2, "O": 16.9, "S": 31.8}}, "structure": {"cell": {"a": 5.318, "b": 10.135, "c": 10.454, "alpha": 106.54, "beta": 101.18, "gamma": 103.14}, "sites": [["N", "2i", 0.0267, 0.2981, 0.7087], ["N", "2i", 0.3002, 0.0496, 0.1994], ["H", "2i", 0.0927, 0.8916, 0.5602], ["H", "2i", 0.1281, 0.6406, 0.7267], ["H", "2i", 0.1608, 0.1286, 0.737], ["H", "2i", 0.2068, 0.8163, 0.1988], ["H", "2i", 0.2574, 0.9807, 0.4626], ["H", "2i", 0.2497, 0.4194, 0.6172], ["H", "2i", 0.3184, 0.219, 0.6372], ["H", "2i", 0.3645, 0.6053, 0.0893], ["H", "2i", 0.4056, 0.1763, 0.9705], ["H", "2i", 0.4655, 0.0305, 0.8895], ["Mn", "1a", 0, 0, 0], ["C", "2i", 0.0441, 0.541, 0.7429], ["C", "2i", 0.0614, 0.9388, 0.4785], ["C", "2i", 0.1268, 0.4661, 0.1726], ["C", "2i", 0.1269, 0.1749, 0.6551], ["C", "2i", 0.1157, 0.4208, 0.6831], ["C", "2i", 0.1467, 0.7132, 0.2136], ["C", "2i", 0.1813, 0.3314, 0.0928], ["C", "2i", 0.2299, 0.5968, 0.1544], ["C", "2i", 0.3846, 0.1576, 0.2972], ["O", "2i", -0.0039, 0.2158, 0.0659], ["O", "2i", 0.3261, 0.0724, 0.9145], ["O", "2i", 0.3928, 0.3448, 0.056], ["S", "2i", 0.5006, 0.6938, 0.5713]], "relaxed_in": "r²SCAN+rVV10", "starting_structure": "a measured one from the Crystallography Open Database"}, "ground_state": {"method": "r²SCAN+rVV10", "program": "our DFT code", "energy_above_hull_meV_per_atom": 191, "magnetic_order": "ferromagnetic", "kind_of_order_is_decided_in_this_method": false}, "notes_on_the_results": {"notes": ["The remaining notes are on the crystal's structure and ground state.", "Its volume ends 7% smaller than in the measured structure from which it began. The calculation leaves out thermal and zero-point expansion.", "The magnetic order is undecided, since the lowest states are too close to rank with confidence.", "The gap depends on the order: in r²SCAN+rVV10 and on the same k-points, another state, with opposed spins and no net moment, has a gap that is 0.06 eV wider."]}, "run_times": {"this_property": ["Our DFT code, r²SCAN+rVV10 single point with Bader charges (51 atoms, 96 k-points, spin-polarised): 3.0 min on 16 vCPUs (AMD EPYC)."]}}